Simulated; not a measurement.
{"formula": "Cu3VTe3Se", "space_group": "R3m", "property": "spin–orbit splittings at the band edges", "method": {"name": "r²SCAN with spin–orbit coupling", "program": "dft", "known_error": "In our tests on 11 semiconductors with no atom heavier than tellurium, r²SCAN's split-off energies were typically 5% under the measured ones (in Carrier and Wei, arXiv:cond-mat/0403409), while its gaps are usually too narrow, and its spin splittings have had only one test against measurement (Sakano et al., arXiv:1205.3005)."}, "notes": ["The bands, and so the gap, were made self-consistent with spin–orbit coupling, with no atom moved.", "Coordinates of k are in the reciprocal axes of the conventional cell.", "The remaining notes are on the crystal's structure and ground state.", "r²SCAN puts Cu's and Ag's filled d levels too high, so such a compound's gap is typically 0.6 to 1.1 eV too narrow, and can close."], "caution": "Some of these results are doubtful; see the notes after them.", "structure": {"cell": {"a": 8.174, "c": 10.265}, "sites": [["Cu", "9b", 0.1638, 0.8362, 0], ["V", "3a", 0, 0, 0.1662], ["Te", "9b", 0.1704, 0.8296, 0.2496], ["Se", "3a", 0, 0, 0.9379]], "relaxed_in": "r²SCAN", "starting_structure": "a calculated one from the Materials Project"}, "values": {"r²SCAN_gap_without_the_coupling_eV": 0.65, "r²SCAN_gap_with_the_coupling_eV": 0.6, "valence_top_at": "near k = (0.01, 0.01, 1.5)", "conduction_bottom_at": "zone-boundary point k = (0.5, 0, 0.5)", "valence_spin_splitting_meV": 9, "valence_spin_splitting_coefficient_α_eV_Å": 0.29, "conduction_spin_splitting_meV": 0, "conduction_spin_splitting_coefficient_α_eV_Å": "under 0.05"}, "ground_state": {"method": "r²SCAN", "program": "dft", "energy_above_hull_meV_per_atom": 2, "magnetic_order": "none"}, "notes_on_the_results": {"notes": ["r²SCAN's gap with the coupling, 0.60 eV, is well under HSE06's with spin–orbit coupling, 1.04, which can make the spin splittings many times too large.", "Without the coupling, the valence edge at the zone-boundary point k = (0, 0, 1.5) has three levels within 186 meV. With it, the second pair of levels there lies 199 meV lower than the first, and the third 326 meV lower. The closest fit to one threefold level has a split-off energy of 210 meV. That doesn't count as a value, since the fit misses one of the levels by 25 meV.", "Without the coupling, the conduction edge isn't a threefold level that lies clear of the other bands, so it gets no split-off energy.", "Spins at the valence edge: the band's two branches lie 9.2 meV apart. The edge lies 0.016 Å⁻¹ from the zone-boundary point k = (0, 0, 1.5), where time reversal makes them meet, and 1.8 meV higher than the band there. Near that point they part by 2αk, with a linear coefficient α of 0.29 eV Å across [0 0 1] and next to nothing along it. The spins circle round the point at right angles to k, in Rashba's pattern. Their component along any one axis makes up at most 50% of their squared length, with each direction of k weighted by its splitting squared. Rashba's pattern makes up 100% of the spins' squared length, with the same weights.", "Spins at the conduction edge: the band's two branches lie within 1 meV of each other. Near the zone-boundary point k = (0.5, 0, 0.5) they have no splitting that is linear in k, or one with a coefficient under 0.05 eV Å. The fit gives about 0.033, which is too small to be resolved here."]}, "run_times": {"this_property": ["r²SCAN+SOC single point with band energies (8 atoms, 108 k-points, with a search for the band edges over many further k-points): 28 s on 16 vCPUs (AMD EPYC)."]}}